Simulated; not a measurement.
{"formula": "NdRu2P2", "space_group": "I4/mmm", "property": "a calculation that gave no result", "of": {"calculation": "the vibrations' shifts with pressure"}, "method": {"name": "the vibrations' shifts with pressure, for the crystal as relaxed in r²SCAN", "program": "our DFT code"}, "notes": ["The remaining notes are on the crystal's structure and ground state.", "Nd is calculated as trivalent, with its 4f electrons held in the core, so their moment and levels are left out. Its PAW file is pslibrary's, regenerated with an added f projector that was set by agreement with VASP."], "structure": {"cell": {"a": 4.027, "c": 10.419}, "sites": [["Nd", "2a", 0, 0, 0], ["Ru", "4d", 0, 0.5, 0.25], ["P", "4e", 0, 0, 0.3611]], "relaxed_in": "r²SCAN", "starting_structure": "a calculated one from the Materials Project"}, "ground_state": {"method": "r²SCAN", "program": "our DFT code", "energy_above_hull_meV_per_atom": 0, "magnetic_order_without_4f_moments": "none"}, "notes_on_the_results": {"notes": ["No shifts with pressure are given, since the stress doesn't follow the strain smoothly, as happens near a transition."]}, "run_times": {"this_calculation": ["Our DFT code, r²SCAN relaxation in a fixed cell, 5 runs (5 atoms, 1,125 k-points): from 26 s (1 step) to 48 s (3 steps) on 4 vCPUs (Intel Xeon), summing to 3.1 min.", "Our DFT code, r²SCAN relaxation in a fixed cell, 2 runs (5 atoms, 1,125 k-points): 6 s (3 steps) and 8 s (2 steps) on 16 vCPUs (Intel Xeon).", "Together these used 16 vCPU-minutes."]}}